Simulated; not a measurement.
{"formula": "Ti6RhIr", "space_group": "Cmmm", "property": "relaxed structure and formation energy", "method": {"name": "r²SCAN", "program": "dft", "known_error": "On alloys and other crystals with few anions or none in our tests, it missed measured formation enthalpies by 0.05 eV per atom and volumes by 1.5% on average. Its competing phases and elements may have used any of our builds. Put on one zero, their energies agreed within 0.13 meV per atom in nine of ten, but about one magnetic run in fifty ended in another state."}, "notes": ["A learned potential took the relaxation's first steps, and DFT finished it. No distortion of lower symmetry was looked for, except any that an order of spins or orbitals brings, so the crystal may be unstable against one.", "The values with spin–orbit coupling rest on a further run, with no atom moved and the spins started along c. All the others leave it out.", "The hull is built from a list of measured and predicted phases of these elements, in the same method. Most of those were relaxed by a learned potential and then loosely by DFT, which in a few left the potential's cell as it was.", "In our tests the cohesive energies of 22 transition metals missed by 0.4 eV per atom on average, and a compound carries its elements' errors in proportion.", "The states at the Fermi level are averaged over about 0.1 eV.", "A label such as Ti1 counts that element's sites, in the structure's order.", "The formation energy is relative to ω-Ti (lower in r²SCAN than its usual form), fcc Rh and fcc Ir.", "Our list of phases has no other structure of this formula, so none was compared.", "r²SCAN can give a metal moments that are too large, or that the real one lacks, and can choose the wrong order."], "values": {"formation_energy_eV_per_atom": -0.508, "energy_above_hull_meV_per_atom": 49, "cohesive_energy_eV_per_atom": 5.59, "band_gap_eV": 0.0, "states_at_fermi_level_per_eV_per_atom": 0.57, "unenhanced_sommerfeld_coefficient_mJ_per_K2_per_mol_of_atoms": 1.34, "density_g_per_cm3": 7.71, "volume_Å3_per_atom": 15.67, "magnetic_order": "antiferromagnetic", "kind_of_order_is_decided_in_this_method": true, "net_moment_μB_per_formula_unit": 0.0, "formation_energy_with_spin_orbit_eV_per_atom": -0.509, "band_gap_with_spin_orbit_eV": 0.0, "states_at_fermi_level_with_spin_orbit_per_eV_per_atom": 0.57, "dimensions_of_bonding": 3, "is_polar": false, "nearest_neighbours_Å": {"Ti–Ir": 2.71, "Ti–Rh": 2.72, "Ti–Ti": 2.72}, "neighbours": {"Ti1": "10 Ti (4 at 2.72, 2 at 3.12 and 4 at 3.17 Å), 2 Rh at 2.75 Å and 2 Ir at 2.75 Å", "Ti2": "2 Ir at 2.71 Å, 2 Rh at 2.72 Å and 10 Ti (4 at 2.73 to 2.76 and 6 at 3.11 to 3.17 Å)", "Ti3": "10 Ti (8 at 2.72 to 2.76 and 2 at 3.12 Å), 2 Ir at 3.16 Å and 2 Rh at 3.18 Å", "Rh": "12 Ti (4 at 2.72, 4 at 2.75 and 4 at 3.18 Å) and 2 Ir at 3.12 Å", "Ir": "12 Ti (4 at 2.71, 4 at 2.75 and 4 at 3.16 Å) and 2 Rh at 3.12 Å"}, "lowest_mixture_of_other_formulas": [{"formula": "Ti3Ir", "space_group": "Pm-3n", "share_of_atoms": 0.5, "formation_energy_eV_per_atom": -0.614, "structure_is_from": "the Materials Project"}, {"formula": "Ti2Rh", "space_group": "I4/mmm", "share_of_atoms": 0.375, "formation_energy_eV_per_atom": -0.667, "structure_is_from": "the Materials Project"}, {"formula": "Ti", "share_of_atoms": 0.125}], "energy_above_that_mixture_meV_per_atom": 49}, "structure": {"cell": {"a": 6.234, "b": 9.043, "c": 4.448}, "sites": [["Ti", "4e", 0.25, 0.25, 0], ["Ti", "4h", 0.2504, 0, 0.5], ["Ti", "4j", 0, 0.2514, 0.5], ["Rh", "2a", 0, 0, 0], ["Ir", "2b", 0.5, 0, 0]], "relaxed_in": "r²SCAN", "before_relaxation": {"source": "a calculated one from the Alexandria database", "space_group": "Cmmm", "cell": {"a": 6.142, "b": 9.025, "c": 4.511}, "sites": [["Ti", "4e", 0.25, 0.25, 0], ["Ti", "4h", 0.2512, 0, 0.5], ["Ti", "4j", 0, 0.2523, 0.5], ["Rh", "2a", 0, 0, 0], ["Ir", "2b", 0.5, 0, 0]]}}, "run_times": {"relaxation_and_ground_state": ["The learned potential PET-MAD, first guess at the structure, which DFT may not use (8 atoms): 12 s on 4 vCPUs (AMD EPYC).", "r²SCAN single point, 10 runs (8 atoms): from 11 s (72 k-points, spin-polarised) to 31 s (384 k-points, spin-polarised, light settings) on 4 vCPUs (AMD EPYC), summing to 3.4 min.", "r²SCAN single point, 22 runs (spin-polarised): from 9 s (8 atoms, 720 k-points) to 56 s (16 atoms, 192 k-points, light settings) on 16 vCPUs, summing to 7.8 min.", "r²SCAN relaxation, 3 runs (spin-polarised, 6 steps): from 16 s (8 atoms, 288 k-points) to 25 s (16 atoms, 192 k-points) on 16 vCPUs (AMD EPYC), summing to 58 s.", "r²SCAN single point (8 atoms, 360 k-points, spin-polarised, light settings): 41 s on 16 vCPUs (AMD EPYC).", "r²SCAN single point (8 atoms, 360 k-points, spin-polarised, light settings): 58 s on 4 vCPUs (AMD EPYC).", "r²SCAN relaxation, 2 runs (8 atoms, 288 k-points, spin-polarised): 1.8 min (6 steps) and 2.5 min (7 steps) on 16 vCPUs (AMD EPYC).", "r²SCAN single point with band energies (8 atoms, 720 k-points, bands at 283 k-points, spin-polarised): 35 s on 16 vCPUs (AMD EPYC).", "r²SCAN single point with density of states (8 atoms, 216 k-points, 1,728-point k-mesh for the density of states, spin-polarised): 17 s on 16 vCPUs (AMD EPYC).", "r²SCAN+SOC single point with density of states (8 atoms, 216 k-points, 1,728-point k-mesh for the density of states): 1.7 min on 16 vCPUs (AMD EPYC).", "Together these used 4.7 vCPU-hours."]}}